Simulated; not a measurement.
{"formula": "LaAlTe3", "space_group": "Pnma", "property": "Bader charges", "method": {"name": "r²SCAN+rVV10, with Bader's analysis of the density", "program": "our DFT code", "known_error": "In our tests on over 100 crystals, our DFT code's and VASP's mean charges of an element differed by 0.01 e in the median, and by about 0.3 e at most, in perchlorates, where our DFT code's match a calculation with all the electrons."}, "notes": ["A Bader charge is not an oxidation state: in a salt it's usually smaller, and in an alloy it also counts how the atoms share the space.", "Our own script averages the atoms' charges, and gives any maximum of the density on a bond between two like atoms of a non-metal or metalloid to those atoms.", "The values leave out spin–orbit coupling.", "The remaining notes are on the crystal's structure and ground state.", "Without spin–orbit coupling, a narrow gap in r²SCAN+rVV10 of a compound of Sb, Te, Hg or Tl can be too wide as well as too narrow.", "With spin–orbit coupling a gap in r²SCAN+rVV10 is usually too narrow, so it needn't be nearer the real one than the gap without."], "structure": {"cell": {"a": 8.009, "b": 10.404, "c": 7.194}, "sites": [["La", "4c", 0.1193, 0.25, 0.4525], ["Al", "4a", 0, 0, 0], ["Te", "4c", 0.4892, 0.25, 0.6235], ["Te", "8d", 0.1758, 0.5512, 0.6757]], "relaxed_in": "r²SCAN+rVV10", "starting_structure": "a calculated one from the Alexandria database"}, "values": {"mean_charges_e": {"La": 1.73, "Al": 1.87, "Te": -1.2}, "mean_basin_volumes_Å3": {"La": 23.0, "Al": 8.3, "Te": 39.5}}, "ground_state": {"method": "r²SCAN+rVV10", "program": "our DFT code", "energy_above_hull_meV_per_atom": 78, "magnetic_order": "none"}, "run_times": {"this_property": ["Our DFT code, r²SCAN+rVV10 single point with Bader charges (20 atoms, 72 k-points): 41 s on 16 vCPUs (Intel Xeon)."]}}